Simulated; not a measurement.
{"formula": "Cs2CdGe3Se8", "space_group": "P2_12_12_1", "property": "relaxed structure and ground state", "method": {"name": "revPBE", "program": "dft", "in_general": "The crystal is relaxed with density functional theory in a plane-wave PAW code, using revPBE, a GGA functional, with spin. DFT starts from a learned potential's guess (PET-MAD or PET-OMat) where that lies near the starting structure, and from the starting structure too where the guess goes far. A few collinear magnetic orders are tried wherever a moment survives, and the relaxation keeps the starting symmetry unless such an order lowers it. All this is at 0 K, for perfectly ordered crystals, without zero-point energy, spin–orbit coupling, a Hubbard U or long-range dispersion forces."}, "values": {"volume_Å3_per_atom": 39.71, "density_g_per_cm3": 3.67, "formation_energy_eV_per_atom": -0.644, "band_gap_eV": 1.66, "least_direct_gap_eV": 1.66, "magnetic_order": "none"}, "structure": {"cell": {"a": 8.051, "b": 14.969, "c": 18.45}, "sites": [["Cs", "4a", 0.2158, 0.2231, 0.3427], ["Cs", "4a", 0.2429, 0.122, 0.9402], ["Cd", "4a", 0.018, -0.009, 0.6458], ["Ge", "4a", 0.0265, 0.5333, 0.3508], ["Ge", "4a", 0.228, 0.5421, 0.683], ["Ge", "4a", 0.2396, 0.5436, 0.0234], ["Se", "4a", -0.0091, 0.9356, 0.2565], ["Se", "4a", 0.0125, 0.4272, 0.4531], ["Se", "4a", 0.0022, 0.1054, 0.7593], ["Se", "4a", 0.0104, 0.0964, 0.525], ["Se", "4a", 0.2041, 0.3883, 0.6406], ["Se", "4a", 0.2173, 0.1218, 0.1469], ["Se", "4a", 0.2346, 0.3886, 0.0644], ["Se", "4a", 0.2381, 0.374, 0.8513]], "relaxed_in": "revPBE", "starting_structure": "a measured one from the Crystallography Open Database", "before_relaxation": {"space_group": "P2_12_12_1", "cell": {"a": 7.705, "b": 12.682, "c": 17.821}, "sites": [["Cs", "4a", 0.2319, 0.1877, 0.3469], ["Cs", "4a", 0.2455, 0.1227, 0.9483], ["Cd", "4a", 0.0206, 0.0009, 0.6529], ["Ge", "4a", 0.0205, 0.527, 0.3455], ["Ge", "4a", 0.2355, 0.5508, 0.6759], ["Ge", "4a", 0.2397, 0.5618, 0.0166], ["Se", "4a", 0.002, 0.9136, 0.2626], ["Se", "4a", 0.0029, 0.4026, 0.4477], ["Se", "4a", 0.0079, 0.1244, 0.7716], ["Se", "4a", 0.0149, 0.1254, 0.5337], ["Se", "4a", 0.2187, 0.3691, 0.6398], ["Se", "4a", 0.2219, 0.1349, 0.1502], ["Se", "4a", 0.2316, 0.3803, 0.0514], ["Se", "4a", 0.2381, 0.3667, 0.8421]]}}, "measured": ["The calculation began from the structure of COD 4001810 (Morris et al., Chemistry of Materials, 2013, doi:10.1021/cm401817r)."], "notes_on_the_results": {"notes": ["Relaxed Cs₂CdGe₃Se₈: space group P2_12_12_1, 56 atoms in the primitive cell, 39.71 Å³ per atom, 3.67 g/cm³", "Neighbours: Cs1 has 8 Se at 3.92 to 4.45 Å [2 more Se at 4.93 to 5.00 Å]. Cs2 has 8 Se at 3.82 to 4.13 Å [1 more Se at 4.60 Å]. Cd has 4 Se (2 at 2.71, 1 at 2.72 and 1 at 2.73 Å) [CdSe₄ tetrahedron, angles 101 to 115°]. Ge1, Ge2 and Ge3 have 4 Se at 2.34 to 2.47 Å [GeSe₄ tetrahedron, angles 97 to 118°]. Se1, Se2, Se5 and Se7 have 2 Ge at 2.42 to 2.47 Å (83 to 105° apart) and 2 Cs at 3.96 to 4.45 Å. Se3 and Se6 have 1 Ge at 2.34 to 2.37 Å, 1 Cd at 2.71 to 2.72 Å (Ge–Se–Cd 98 to 108°) and 2 Cs at 3.82 to 3.93 Å. Se4 has 1 Ge at 2.34 Å, 1 Cd at 2.73 Å (Ge–Se–Cd 98°) and 3 Cs (1 at 4.13, 1 at 4.20 and 1 at 4.35 Å). Se8 has 1 Ge at 2.35 Å, 1 Cd at 2.71 Å (Ge–Se–Cd 103°) and 1 Cs at 4.11 Å. The shortest Ge–Ge distance is 3.22 Å and Cd–Ge 3.81 Å.", "DFT ends in this structure from a learned potential's guess, which lay near the starting structure.", "Formation energy: −0.644 eV per atom, from bcc Cs (space group Im-3m), hcp Cd (space group P6_3/mmc), Ge (space group Fd-3m) and trigonal Se (space group P3_121).", "Magnetism: no moments survive from a start with parallel spins.", "Band gap (revPBE): 1.66 eV, direct, at Γ."]}, "run_times": {"this_calculation": ["The learned potential PET-MAD, first guess at the structure, which DFT may not use (56 atoms): 22 s on 4 vCPUs (AMD EPYC).", "revPBE single point (56 atoms, 6 k-points, spin-polarised): 35 s on 16 vCPUs (AMD EPYC).", "revPBE relaxation, 3 runs (56 atoms): from 74 s (6 k-points, 7 steps) to 4.4 min (24 k-points, 2 steps) on 16 vCPUs, summing to 6.9 min.", "revPBE single point with band energies, 2 runs (56 atoms, 6 k-points): 95 s (bands at 7 k-points) and 3.5 min (bands at 68 k-points) on 16 vCPUs.", "Together these used 3.4 vCPU-hours."]}}